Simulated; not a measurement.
{"formula": "C19H16ClNO2", "space_group": "P-1", "property": "orbital make-up of the electronic states", "method": {"name": "r²SCAN+rVV10, with Löwdin's projections of the states", "program": "our DFT code", "known_error": "In our tests on 61 crystals, our DFT code and VASP agreed within 0.05 eV on a centre and 1 point on a share nine times in ten, but another choice of orbitals often changes a share by 10 to 60% of itself, and typically moves a centre by 0.1 eV, or by 0.3 for an early metal's d and 0.7 for a metal's p."}, "notes": ["Our DFT code projects the states on free atoms' orbitals, made orthogonal by Löwdin's method, and our own script averages over energy, so counts and shares are approximate.", "A shell's centre is the mean energy of the middle 80% of its filled states, over all its element's atoms, and its marks are the means around their 10% and 90% points. Its count includes its share of the bonds, so a formally empty shell has one too.", "What a shell has below the lowest energy that is counted, as in the 2s bands of N, O and F, is left out, so its count can be short.", "Energies are from the valence-band top, and states are counted down to −12 eV. A shell may have gaps between its marks, so its centre is a mean and needn't be a level. Weight in a distant band can pull a mark far out, and the centre too.", "The shares of the highest filled and the lowest empty state are means over any states that are degenerate with them. Those within 0.3 eV can differ, since a flatter band nearby can outweigh that state.", "The rest of the states lies in shells that aren't named, such as most elements' outer s, or in no orbital, as between the atoms.", "The remaining notes are on the crystal's structure and ground state.", "In a crystal of molecules, the gap in r²SCAN+rVV10 was typically 35 to 45% narrower than by G₀W₀ in our tests."], "values": {"filled_shells": {"C 2p": {"electrons_per_atom": 2.8, "centre_eV": -4.66, "lower_mark_eV": -9.2, "upper_mark_eV": -0.9}, "H 1s": {"electrons_per_atom": 0.7, "centre_eV": -5.19, "lower_mark_eV": -9.7, "upper_mark_eV": -2.6}, "O 2p": {"electrons_per_atom": 4.5, "centre_eV": -3.98, "lower_mark_eV": -8.2, "upper_mark_eV": -1.1}, "N 2p": {"electrons_per_atom": 3.6, "centre_eV": -3.06, "lower_mark_eV": -8.8, "upper_mark_eV": -0.4}, "Cl 3p": {"electrons_per_atom": 5.1, "centre_eV": -3.1, "lower_mark_eV": -6.4, "upper_mark_eV": -1.5}}, "shares_within_0.3_eV_of_the_valence_band_top_percent": {"C 2p": 78, "N 2p": 10, "Cl 3p": 9, "O 2p": 1, "H 1s": 1, "the rest": 1}, "shares_within_0.3_eV_of_the_conduction_band_bottom_percent": {"C 2p": 80, "N 2p": 12, "O 2p": 3, "H 1s": 1, "the rest": 4}, "shares_of_the_highest_filled_state_percent": {"C 2p": 77, "N 2p": 12, "Cl 3p": 7, "H 1s": 1, "O 2p": 1, "the rest": 1}, "shares_of_the_lowest_empty_state_percent": {"C 2p": 79, "N 2p": 12, "O 2p": 3, "H 1s": 1, "the rest": 4}}, "structure": {"cell": {"a": 7.953, "b": 10.059, "c": 10.48, "alpha": 109.2, "beta": 103.17, "gamma": 95.22}, "sites": [["C", "2i", 0.0174, 0.2839, 0.4019], ["C", "2i", 0.0494, 0.8751, 0.6545], ["C", "2i", 0.1336, 0.7096, 0.2877], ["C", "2i", 0.1781, 0.4383, 0.3241], ["C", "2i", 0.1868, 0.5941, 0.1803], ["C", "2i", 0.2055, 0.0886, 0.0208], ["C", "2i", 0.2101, 0.4615, 0.1977], ["C", "2i", 0.2364, 0.9634, 0.043], ["C", "2i", 0.2547, 0.5174, 0.9686], ["C", "2i", 0.2585, 0.355, 0.0978], ["C", "2i", 0.281, 0.5494, 0.8524], ["C", "2i", 0.28, 0.3814, 0.9763], ["C", "2i", 0.2948, 0.2216, 0.1197], ["C", "2i", 0.3253, 0.4504, 0.7455], ["C", "2i", 0.3271, 0.281, 0.866], ["C", "2i", 0.3449, 0.3155, 0.753], ["C", "2i", 0.3591, 0.9694, 0.1637], ["C", "2i", 0.417, 0.227, 0.2417], ["C", "2i", 0.4495, 0.1013, 0.2627], ["H", "2i", 0.049, 0.067, 0.3062], ["H", "2i", 0.0161, 0.6685, 0.3102], ["H", "2i", 0.0794, 0.6541, 0.5617], ["H", "2i", 0.0756, 0.9078, 0.5703], ["H", "2i", 0.1074, 0.7955, 0.2484], ["H", "2i", 0.1067, 0.0842, 0.9286], ["H", "2i", 0.1376, 0.314, 0.487], ["H", "2i", 0.1712, 0.9047, 0.7388], ["H", "2i", 0.1623, 0.8607, 0.968], ["H", "2i", 0.2374, 0.7519, 0.3865], ["H", "2i", 0.2651, 0.6544, 0.85], ["H", "2i", 0.3432, 0.4741, 0.6553], ["H", "2i", 0.349, 0.1779, 0.8704], ["H", "2i", 0.3803, 0.8708, 0.1801], ["H", "2i", 0.4864, 0.3292, 0.3207], ["H", "2i", 0.4549, 0.8933, 0.6428], ["O", "2i", 0.056, 0.3226, 0.2883], ["O", "2i", 0.2519, 0.5167, 0.4442], ["N", "2i", 0.2083, 0.6198, 0.0694], ["Cl", "2i", 0.3907, 0.1891, 0.6117]], "relaxed_in": "r²SCAN+rVV10", "starting_structure": "a measured one from the Crystallography Open Database"}, "ground_state": {"method": "r²SCAN+rVV10", "program": "our DFT code", "energy_above_hull_meV_per_atom": 213, "magnetic_order": "none"}, "notes_on_the_results": {"notes": ["The remaining notes are on the crystal's structure and ground state.", "Its volume ends 8% smaller than in the measured structure from which it began. The calculation leaves out thermal and zero-point expansion."]}, "run_times": {"this_property": ["Our DFT code, r²SCAN+rVV10 single point with density of states (78 atoms, 36 k-points, 288-point k-mesh for the density of states): 5.3 min on 16 vCPUs (Intel Xeon)."]}}